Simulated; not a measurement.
{"formula": "BaSe", "space_group": "Fm-3m", "property": "relaxed structure and ground state", "method": {"name": "BLYP", "program": "dft", "in_general": "The crystal is relaxed with density functional theory in a plane-wave PAW code, using BLYP, a GGA functional, with spin. DFT starts from a learned potential's guess (PET-MAD or PET-OMat) where that lies near the starting structure, and from the starting structure too where the guess goes far. A few collinear magnetic orders are tried wherever a moment survives, and the relaxation keeps the starting symmetry unless such an order lowers it. All this is at 0 K, for perfectly ordered crystals, without zero-point energy, spin–orbit coupling, a Hubbard U or long-range dispersion forces."}, "values": {"volume_Å3_per_atom": 38.88, "density_g_per_cm3": 4.62, "formation_energy_eV_per_atom": -2.184, "band_gap_eV": 2.18, "least_direct_gap_eV": 2.4, "magnetic_order": "none"}, "structure": {"cell": {"a": 6.775}, "sites": [["Ba", "4a", 0, 0, 0], ["Se", "4b", 0.5, 0.5, 0.5]], "relaxed_in": "BLYP", "starting_structure": "a measured one from the Crystallography Open Database", "before_relaxation": {"space_group": "Fm-3m", "cell": {"a": 6.6}, "sites": [["Ba", "4a", 0, 0, 0], ["Se", "4b", 0.5, 0.5, 0.5]]}}, "measured": ["Measured at an unlisted temperature: a = 6.600 Å (Wyckoff, Crystal Structures, volume 1, 1963; COD 9008601). The relaxed volume is 8.2% larger."], "notes_on_the_results": {"notes": ["Relaxed BaSe: space group Fm-3m, 2 atoms in the primitive cell, 38.88 Å³ per atom, 4.62 g/cm³", "Neighbours: Ba has 6 Se at 3.39 Å [BaSe₆ octahedron]. Se has 6 Ba at 3.39 Å.", "Formation energy: −2.184 eV per atom, from bcc Ba (space group Im-3m) and trigonal Se (space group P3_121).", "Magnetism: no moments survive from a start with parallel spins.", "Band gap (BLYP): 2.18 eV, indirect, from Γ to X. The least direct gap is 2.40 eV, at X."]}, "run_times": {"this_calculation": ["BLYP single point (2 atoms, 5×5×5 k-mesh, spin-polarised): 1 s on 4 vCPUs (Intel Xeon).", "BLYP relaxation, 2 runs (2 atoms): 2 s (5×5×5 k-mesh, 5 steps) and 2 s (8×8×8 k-mesh, 3 steps) on 4 vCPUs (Intel Xeon).", "BLYP single point with band energies, 3 runs (2 atoms, 5×5×5 k-mesh): from 1 s (bands at 47 k-points) to 1 s (bands at 11 k-points) on 4 vCPUs (Intel Xeon), summing to 3 s.", "Together these used 32 vCPU-seconds."]}}